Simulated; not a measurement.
{"formula": "Tl2HfSe3", "space_group": "P2_1/m", "property": "point defect", "of": {"defect": "interstitial H"}, "method": {"name": "HSE06 supercell at one k-point, with the atoms held where r²SCAN+rVV10 left them after a search in PBEsol, and corrected for its size", "program": "VASP 6.6.1, with our DFT code for the band gap and the permittivities, and pydefect 0.10.1 for the correction", "known_error": "Hydrogen's levels were 0.09 eV from measured ones on average in eight semiconductors."}, "notes": ["Charges from +1 to −1 were calculated, in a supercell of 48 atoms whose images lie 11.3 Å apart. There, at one mean-value k-point, away from Γ, VASP relaxed eleven defect structures with PBEsol, and then, with r²SCAN+rVV10, the best at each charge that the defect held. A relaxation stops, often at its first step in the second functional, once it is predicted to gain under 4 meV more in the first or 8 meV in the second, and that gain is counted. One that runs out of steps may have up to 50 meV left. The size correction (after Kumagai and Oba) uses a static permittivity of 21 to 29 by axis.", "Only its likeliest places were calculated, so a lower one may have been missed. Only the nearest neighbours are listed, so longer bonds may be left out.", "The remaining notes are on the crystal's structure and ground state.", "Without spin–orbit coupling, a narrow gap in r²SCAN+rVV10 of a compound of Sb, Te, Hg or Tl can be too wide as well as too narrow.", "With spin–orbit coupling a gap in r²SCAN+rVV10 is usually too narrow, so it needn't be nearer the real one than the gap without."], "caution": "Some of these results are doubtful; see the notes after them.", "values": {"host_band_gap_eV": 1.02}, "structure": {"cell": {"a": 8.146, "b": 3.882, "c": 10.623, "beta": 97.39}, "sites": [["Tl", "2e", 0.0639, 0.25, 0.1587], ["Tl", "2e", 0.7504, 0.25, 0.5038], ["Hf", "2e", 0.4101, 0.25, 0.8345], ["Se", "2e", 0.1307, 0.25, 0.69], ["Se", "2e", 0.4526, 0.25, 0.2891], ["Se", "2e", 0.6913, 0.25, 0.0139]], "relaxed_in": "r²SCAN+rVV10", "starting_structure": "a measured one from the Crystallography Open Database"}, "ground_state": {"method": "r²SCAN+rVV10", "program": "our DFT code", "energy_above_hull_meV_per_atom": 0, "magnetic_order": "none"}, "notes_on_the_results": {"notes": ["VASP then ran HSE06 on two of the defect's structures and on the perfect cell, with the atoms held. Those are the states that were stable in r²SCAN or might become so, and the hybrid hasn't tested any other charge. The valence-band top is the perfect cell's highest level, moved by r²SCAN's step from its k-point to the true top, and the gap of 1.0 eV is HSE06's by our DFT code. These values leave out spin–orbit coupling, which narrows the ground state's gap by 0.13 eV.", "As the Fermi level rises through the gap, the defect's charge seems to go from +1 to −1. (+1/−1) isn't settled: at a charge of 0, its electron might trap itself in so polar a crystal, and no distortion that would trap it was calculated. Whatever that state's energy, the charges +1 and −1 cross 0.57 eV above the valence-band top and 0.46 eV below the conduction-band bottom, so the donor level is at least that deep. The charge of −1 may not be stable at all, since the state at a charge of 0 may lie lower.", "Counting from the valence-band top, the study from r²SCAN+rVV10's energies, in the same gap, has (+1/−1) at 0.43 eV.", "At a charge of +1, it has 1 Se at 1.51 Å. At a charge of −1, it has 2 Hf at 1.88 Å."]}, "run_times": {"this_property": ["Our DFT code, r²SCAN single point, 2 runs (12 atoms): 16 s (30 k-points) and 35 s (120 k-points) on 4 vCPUs (AMD EPYC).", "Our DFT code, r²SCAN single point with band energies (12 atoms, 72 k-points, bands at 137 k-points): 18 s on 16 vCPUs (AMD EPYC).", "Our DFT code, r²SCAN single point with band energies (12 atoms, 72 k-points, bands at 28 k-points): 30 s on 4 vCPUs (AMD EPYC).", "Our DFT code, HSE06 single point with band energies (12 atoms, 48 k-points, bands at 1 k-point): 3.3 min on 16 vCPUs (AMD EPYC).", "Our DFT code, r²SCAN single point with band energies (12 atoms, 70 k-points, bands at 4 k-points): 19 s on 4 vCPUs (AMD EPYC).", "Our DFT code, r²SCAN DFPT Γ-point phonons, permittivity and Born charges with their ground state (12 atoms, 72 k-points, 270-point k-mesh for the density and further k-points of its own for the field's response): 11 s on one H100 GPU.", "pydefect, finite-size charge corrections, 13 runs: 1 to 2 s each on 4 vCPUs (AMD EPYC), summing to 25 s.", "Its runs, timed or not, include those on the perfect crystal, and the semilocal search for the defect's structures."]}}